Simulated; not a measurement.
{"property": "XPS core-level shifts at a defect", "host": "monoclinic HfO₂", "formula": "HfO2", "space_group": "P2_1/c", "defect": "In on a site of Hf next to S on a site of O", "symbol": "In_Hf–S_O(+3)", "charge": 3, "series": ["Core-level shifts of In in monoclinic HfO₂", "Core-level shifts of S in monoclinic HfO₂", "Core-level shifts of the host's atoms around a guest on a site of Hf next to S on a site of O in monoclinic HfO₂"], "method": "Every value is calculated by DFT, and not measured, in the plane-wave PAW program VASP 6.6.1. The cell has 144 sites, on a lattice from r²SCAN in our DFT code, with one mean-value k-point, a cutoff of 410 eV and the PAW files Hf_sv_GW, In_d, O and S_GW. The start is the lowest state of this charge in an earlier search of many sites, shapes and spins, in r²SCAN and HSE06. Its relaxation is in the meta-GGA r²SCAN, as a closed shell. That state's bonds, charges and core levels are used to choose at most three atoms, within 5.5 Å of the defect. On that structure, r²SCAN, the screened hybrid HSE06 and the GGA PBEsol give each one's binding energy as the difference of two total energies (ΔSCF), without and with a whole core hole. Its electron leaves the cell, the valence electrons relax, and the atoms and the other core electrons are held. The hole has no spin, and there is no spin–orbit coupling. Such an energy holds a constant of the PAW file, so only its shift is given, from a reference in the same supercell. Our own code aligns each cell with the perfect one by its far atoms' core levels, and takes out the potential of a charged defect's images, as Kumagai and Oba's point charges (Phys. Rev. B 89, 195205) in the crystal's calculated static permittivity. Bader charges are from critic2, with the smooth valence density summed in the whole density's basins, so they can differ from all-electron ones. The warm-ups start from neutral atoms' density, which in a charged cell draws a harmless warning from VASP's mixer (BRMIX).", "definitions": "A positive shift is to a higher binding energy. It's that between two peaks of one sample, with one Fermi level, in the limit of few defects. A defect that moves the Fermi level also moves all the peaks together, which isn't counted. A charged defect's own potential is counted, with no screening by free carriers or by a nearby defect of the other sign. The initial-state part is from the Kohn–Sham core level in the ground state, and the screening part is the rest, which is negative where the electrons screen the hole better than at the reference. The final state is the one that an SCF with a closed shell reached, and there are no satellites, widths or intensities. Few atoms lie beside a dilute defect, so a shift doesn't show that its peak could be seen. A small v is a vacancy.", "lab_check": "This method missed its lab check, whose mark was a mean miss of 25%. On 36 shifts of a host's atom with one or two known bonds changed, r²SCAN's mean miss was 0.63 eV, or 56% of the measured shifts' mean size (59% in HSE06 and 52% in PBEsol). Of the 34 that were measured at 0.3 eV or more, it gave 33 the right sign and 1 almost no shift, but it gave the smaller shift of Si–H in silicon the wrong sign. All are lines of O, C, Si, Ge or As, so no metal's line was checked, and none was measured at a lone defect in a bulk crystal. They are of the same bond at a surface, at an interface or in a film, where its strain, screening and charge differ. Our shift was too large in 13 of the 14 where our defect was charged (mostly O–H), and too small in 15 of the 22 where it was neutral. On 6 shifts between two forms of a guest, mostly in heavily doped or implanted samples, r²SCAN's mean miss was 2.55 eV (89%), with every sign right. Most of that miss is from two shifts in SiO₂ between forms of opposite charge, which it made about 2.5 times too large.", "known_error": "In our tests in r²SCAN, a cell about twice as large moved 35 shifts at 16 charged defects by a mean 0.02 eV (1.5% of their mean size) and at most 0.08, and 12 shifts at 6 neutral ones by a mean 0.04 eV (6%) and at most 0.15, at a deep defect in silicon. A cutoff of 600 eV with harder PAW files for the light elements moved 20 shifts by a mean 0.01 eV (0.7%). Like atoms' core levels in the perfect cells differ by up to 0.04 eV, and mostly by under 0.01, so a shift of under 0.1 eV means little. Searching 61 defects again, with three times the random moves, found a lower state at 7 of their 183 stable charges (4%).", "notes": ["In our tests on a few gas molecules, the frozen core of this PAW file for S made S 2p shifts about 6% larger than all-electron ΔSCF's in PySCF.", "In our tests on a few gas molecules, this PAW file for Hf, with its frozen core, made Hf 4f shifts from the HfO₂ molecule's line about 0.3 eV (19%) larger than all-electron ΔSCF's in PySCF."], "lines": [{"line": "In 3d", "atom": "In1", "which": "the defect's own In", "neighbours_in_r²SCAN": "6 O at 2.04 to 2.46 Å and 1 S at 2.59 Å", "Bader_charge_in_r²SCAN_e": 1.9, "against": "the line of In_Hf(-1) in the same crystal", "shift_eV": {"r²SCAN": 0.88, "HSE06": 0.92, "PBEsol": 0.87}, "agreement_between_methods": "The three methods agree on the sign. They span 0.05 eV, or 6% of their mean size.", "parts_in_r²SCAN_eV": {"initial_state": 1.07, "screening": -0.19}, "alignment_and_images_included_in_r²SCAN_eV": 0.79, "reference_sites_in_r²SCAN": [{"neighbours": "7 O at 2.10 to 2.39 Å", "Bader_charge_e": 2.01}]}, {"line": "S 2p", "atom": "S2", "which": "the defect's own S", "neighbours_in_r²SCAN": "2 O at 1.60 to 1.62 Å, 1 In at 2.59 Å and 3 Hf at 2.67 to 3.28 Å", "Bader_charge_in_r²SCAN_e": 1.16, "against": "the line of S_O(0) in the same crystal", "shift_eV": {"r²SCAN": 5.94, "HSE06": 6.1, "PBEsol": 5.58}, "agreement_between_methods": "The three methods agree on the sign. They span 0.52 eV, or 9% of their mean size.", "parts_in_r²SCAN_eV": {"initial_state": 5.68, "screening": 0.26}, "alignment_and_images_included_in_r²SCAN_eV": 0.54, "reference_sites_in_r²SCAN": [{"neighbours": "5 Hf at 2.37 to 3.18 Å and 8 O at 2.68 to 3.00 Å", "Bader_charge_e": -1.11}]}, {"line": "Hf 4f", "atom": "Hf13", "which": "the Hf whose bonds the defect changes most, or one of several such, which is on or near a site of its own, 2.4 Å from the nearest part of the defect", "neighbours_in_r²SCAN": "6 O at 1.97 to 2.34 Å and 1 S at 2.67 Å", "Bader_charge_in_r²SCAN_e": 2.58, "against": "the line of Hf in the perfect crystal", "shift_eV": {"r²SCAN": 0.39, "HSE06": 0.44, "PBEsol": 0.37}, "agreement_between_methods": "The three methods agree on the sign. They span 0.07 eV, or 18% of their mean size.", "parts_in_r²SCAN_eV": {"initial_state": 0.48, "screening": -0.09}, "alignment_and_images_included_in_r²SCAN_eV": 0.59, "reference_sites_in_r²SCAN": [{"neighbours": "7 O at 2.04 to 2.25 Å", "Bader_charge_e": 2.65}]}], "structure_in_r²SCAN": {"shape": "One In lies between the sites, with 6 O at 2.04 to 2.46 Å and 1 S at 2.59 Å. One S lies between the sites, with 2 O at 1.60 to 1.62 Å, 1 In at 2.59 Å and 2 Hf at 2.67 to 2.97 Å. A 7-fold site of Hf is empty, 1.44 Å from the In and 1.19 Å from the S. A 4-fold site of O is empty, 3.29 Å from the In and 1.55 Å from the S. The two empty sites are 2.24 Å apart. Those two atoms are 2.59 Å apart. The empty site of O is of kind 1 of 2, which has 4 Hf at 2.14 to 2.25 Å in the perfect crystal.", "largest_force_eV_per_Å": 0.03, "triplet_above_the_closed_shell_at_this_structure_and_k_point_eV": 3.27, "nearest_and_most_shifted_atoms": {"columns": "atom, x, y and z (Å from the defect's middle), Bader charge (e), and initial-state shift (eV; Hf 4f, In 3d, O 1s and S 2p) from its own site in the perfect crystal, or for one of the defect's own atoms from its reference", "rows": ["In1 1.004 0.222 -1.437 +1.90 +1.07", "S2 -0.302 0.361 0.795 +1.16 +5.68", "O3 0.787 1.045 1.739 -1.28 +2.75", "O4 -1.380 1.575 0.803 -1.29 +2.58", "O5 1.352 2.175 -0.979 -1.25 +0.31", "O6 2.002 -0.704 0.118 -1.28 +0.64", "O7 -0.552 -1.098 -1.803 -1.33 +0.58", "O8 -1.265 -3.224 0.719 -1.38 +0.73", "O9 2.235 -1.325 -2.507 -1.33 +0.91", "O10 -2.978 -0.609 0.138 -1.31 +1.01", "Hf11 -0.182 -2.595 2.472 +2.61 +0.53", "O12 1.728 1.060 -3.463 -1.32 +0.86", "Hf13 -2.623 0.049 2.072 +2.58 +0.48", "O14 -0.955 1.582 -2.032 -1.33 +0.13", "Hf15 -2.121 -2.157 -0.866 +2.64 +0.35", "O16 -1.330 -1.022 3.489 -1.37 +0.67", "O17 -4.225 1.119 1.654 -1.28 +0.78", "Hf18 -4.896 0.468 -0.283 +2.67 +0.82", "O19 -1.334 4.214 3.550 -1.33 +0.78"]}, "references": {"In_Hf(-1)": "One In lies on a 7-fold site of Hf, with 7 O at 2.10 to 2.39 Å.", "S_O(0)": "One S lies 0.70 Å from a 3-fold site of O, with 4 Hf at 2.37 to 3.05 Å and 8 O at 2.68 to 3.00 Å. The site of O that holds S is of kind 2 of 2, which has 3 Hf at 2.04 to 2.14 Å in the perfect crystal."}, "primitive_cell_Å": ["5.1136 0.0000 -0.0068", "0.0000 5.1816 0.0000", "-0.8647 0.0000 5.2237"], "supercell_matrix": [[-1, 2, -1], [1, 2, 1], [2, -1, -1]], "nearest_image_Å": 12.4}, "run_times": ["r²SCAN relaxation in VASP, with core levels and a triplet's single point, 3 runs (144 atoms): 564 to 1,230 s each on 16 vCPUs (AMD EPYC).", "r²SCAN relaxation of the perfect cell in VASP, with core levels and Bader charges (144 atoms): 341 s on 16 vCPUs (AMD EPYC).", "r²SCAN single point in VASP, and its Bader charges in critic2, 4 runs (144 atoms): 274 to 371 s each on 16 vCPUs (AMD EPYC).", "r²SCAN single points without a core hole and with each, in VASP, from a semilocal warm-up, 5 runs (144 atoms): 305 to 1,045 s each on 16 vCPUs (AMD EPYC, Intel Xeon).", "HSE06 single point without a core hole, in VASP, from a semilocal warm-up, 4 runs (144 atoms): 1,096 to 1,598 s each on 16 vCPUs (AMD EPYC, Intel Xeon).", "HSE06 single point with a core hole, in VASP, from a semilocal warm-up, 8 runs (144 atoms): 1,254 to 2,494 s each on 16 vCPUs (AMD EPYC, Intel Xeon).", "PBEsol single points without a core hole and with each, in VASP, from a semilocal warm-up, 5 runs (144 atoms): 185 to 595 s each on 16 vCPUs (AMD EPYC, Intel Xeon).", "PBEsol single point without a core hole, in VASP, from a semilocal warm-up (144 atoms): 222 s on 16 vCPUs (AMD EPYC)."]}